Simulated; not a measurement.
{"formula": "ScBr3", "space_group": "R-3", "property": "band gap", "method": {"name": "HSE06, without phonons or spin–orbit coupling, but for the values that name the coupling", "program": "dft", "known_error": "In our tests on ten ionic halides to which it gave 4 to 6 eV, HSE06 was 1.1 to 2.6 eV narrower than the measured band gap."}, "notes": ["The change that spin–orbit coupling makes to the gap is from HSE06 made self-consistent with it.", "Coordinates of k are in the reciprocal axes of the conventional cell."], "values": {"band_gap_eV": 4.17, "gap_type": "indirect", "valence_top_at": "Γ", "conduction_bottom_at": "zone-boundary point k = (0.5, 0, 0.5)", "least_direct_gap_eV": 4.38, "least_direct_gap_at": "zone-boundary point k = (0.5, 0, 0.5)", "band_gap_with_spin_orbit_eV": 4.0, "least_direct_gap_with_spin_orbit_eV": 4.3}, "measured": ["Measured: optical gap 3.5 eV (p to d band edge, approximate, optical absorption)."], "structure": {"cell": {"a": 6.655, "c": 18.726}, "sites": [["Sc", "6c", 0, 0, 0.1664], ["Br", "18f", 0.0007, 0.3504, 0.4187]], "relaxed_in": "r²SCAN+rVV10", "starting_structure": "a calculated one from the Materials Cloud three-dimensional crystals database, as copied in the data set Massive Atomic Diversity"}, "ground_state": {"method": "r²SCAN+rVV10", "program": "dft", "energy_above_hull_meV_per_atom": 0, "band_gap_eV": 3.27, "magnetic_order": "none"}, "run_times": {"this_property": ["HSE06 single point with band energies (8 atoms, 25 k-points, bands at 3 k-points): 10 s on 16 vCPUs (AMD EPYC).", "r²SCAN+SOC single point with band energies (8 atoms, 3×3×3 k-mesh, with a search for the band edges over many further k-points): 6 s on 16 vCPUs (AMD EPYC).", "HSE06+SOC single point with band energies (8 atoms, 25 k-points, bands at 2 k-points): 36 s on 16 vCPUs (AMD EPYC).", "r²SCAN single point, 2 runs (8 atoms): 5 s (50 k-points) and 8 s (196 k-points) on 4 vCPUs (AMD EPYC).", "r²SCAN single point with band energies, 3 runs (8 atoms, 50 k-points): from 7 s (bands at 45 k-points) to 11 s (bands at 64 k-points) on 4 vCPUs (AMD EPYC), summing to 26 s.", "Together these used 16 vCPU-minutes."]}}